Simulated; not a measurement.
{"formula": "La2Rh3AgGe4", "space_group": "P-4m2", "property": "plasma frequency and Fermi velocity", "method": {"name": "r²SCAN", "program": "The DFT code and BoltzTraP2 26.3.1", "known_error": "In our tests on 28 metals, its plasma frequencies missed the measured ones by 13% in the median and were mostly too high, most of all in the magnets Fe and FeSn, at 1.7 and 2.6 times the measured."}, "notes": ["BoltzTraP2 interpolated the bands from 276 irreducible k-points. The sums over the Fermi surface are at 300 K, without spin–orbit coupling. The plasma frequency is Drude's, unscreened. All electrons are taken to have one mean free path λ, which isn't calculated. Correlations that make electrons heavier are left out."], "structure": {"cell": {"a": 4.362, "c": 10.1}, "sites": [["La", "2g", 0, 0.5, 0.2593], ["Rh", "1a", 0, 0, 0], ["Rh", "2g", 0, 0.5, 0.6201], ["Ag", "1b", 0.5, 0.5, 0], ["Ge", "1c", 0.5, 0.5, 0.5], ["Ge", "1d", 0, 0, 0.5], ["Ge", "2g", 0, 0.5, 0.8623]], "relaxed_in": "r²SCAN", "starting_structure": "a calculated one from the Alexandria database"}, "values": {"plasma_frequency_eV": 3.97, "rms_fermi_velocity_1e5_m_per_s": 4.26, "resistivity_times_mean_free_path_1e-16_ohm_m2": 14.2, "lowest_plasma_frequency_eV": 2.66, "highest_plasma_frequency_eV": 4.49, "resistivity_times_mean_free_path_along_best_axis_1e-16_ohm_m2": 11.3, "resistivity_times_mean_free_path_along_worst_axis_1e-16_ohm_m2": 29.6}, "ground_state": {"method": "r²SCAN", "program": "dft", "energy_above_hull_meV_per_atom": 70, "magnetic_order": "none"}, "notes_on_the_results": {"notes": ["The plasma frequency is 4.49 eV in the ab plane and 2.66 along c, with a root mean square of 3.97. On their own k-mesh, these sums have 0.64 states per eV and atom at the Fermi level.", "The resistivity times λ is 11.3 × 10⁻¹⁶ Ω m² in the ab plane and 29.6 along c, with a harmonic mean of 14.2."]}, "run_times": {"this_property": ["r²SCAN single point with band energies (10 atoms, 256 k-points, bands at 50 k-points): 46 s on 4 vCPUs (Intel Xeon).", "r²SCAN single point with band energies, 4 runs (10 atoms, 256 k-points): from 11 s (bands at 276 k-points) to 49 s (bands at 320 k-points) on 16 vCPUs, summing to 2.0 min.", "BoltzTraP2, band interpolation and Boltzmann transport, 3 runs (10 atoms, 8 bands): from 5 s (50 irreducible k-points) to 5 s (276 irreducible k-points) on 4 vCPUs (AMD EPYC), summing to 15 s.", "Together these used 36 vCPU-minutes."]}}